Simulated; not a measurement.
{"formula": "C10H18O2", "space_group": "P2_1", "property": "refractive index and optical absorption", "method": {"name": "r²SCAN+rVV10 by independent particles, moved to HSE06's gap, without excitons, local fields, phonons or spin–orbit coupling", "program": "dft", "known_error": "In our tests on three crystals of molecules or rare-gas atoms the refractive index was 6 to 9% too high, partly because their relaxed cells are denser than the measured ones."}, "notes": ["The onsets rest on HSE06's gap, which is too narrow in such crystals, and leave out excitons, which lower a real edge and so take back much of that error, or reverse it. In our two tests, that gap lay 0.3 and 0.4 eV above the measured edge of absorption.", "Coordinates of k are in the reciprocal axes of the conventional cell.", "The remaining notes are on the crystal's structure and ground state.", "In a crystal of molecules, the gap in r²SCAN+rVV10 was typically 35 to 45% narrower than by G₀W₀ in our tests."], "structure": {"cell": {"a": 5.264, "b": 9.515, "c": 9.166, "beta": 91.13}, "sites": [["C", "2a", 0.1088, 0, 0.2493], ["C", "2a", 0.1672, 0.2248, 0.3932], ["C", "2a", 0.1798, 0.2219, 0.1121], ["C", "2a", 0.2231, 0.4506, 0.2512], ["C", "2a", 0.2408, 0.1411, 0.2547], ["C", "2a", 0.2535, 0.1459, 0.5301], ["C", "2a", 0.2718, 0.1402, 0.9803], ["C", "2a", 0.2655, 0.8695, 0.2436], ["C", "2a", 0.2899, 0.3699, 0.39], ["C", "2a", 0.3014, 0.3673, 0.1177], ["H", "2a", 0.0276, 0.7341, 0.8957], ["H", "2a", 0.0184, 0.4702, 0.2461], ["H", "2a", 0.1801, 0.0376, 0.9693], ["H", "2a", 0.1783, 0.6616, 0.6459], ["H", "2a", 0.1572, 0.7838, 0.194], ["H", "2a", 0.1651, 0.0422, 0.5369], ["H", "2a", 0.201, 0.2064, 0.6261], ["H", "2a", 0.2294, 0.4267, 0.4872], ["H", "2a", 0.2347, 0.1988, 0.8796], ["H", "2a", 0.2515, 0.4235, 0.0168], ["H", "2a", 0.3172, 0.5531, 0.2531], ["H", "2a", 0.31, 0.8396, 0.357], ["H", "2a", 0.4456, 0.8864, 0.1898], ["H", "2a", 0.4464, 0.1235, 0.2602], ["H", "2a", 0.4597, 0.1321, 0.5321], ["H", "2a", 0.477, 0.1228, 0.9896], ["H", "2a", 0.4961, 0.3568, 0.3994], ["H", "2a", 0.509, 0.3545, 0.1192], ["O", "2a", 0.1024, 0.7462, 0.6045], ["O", "2a", 0.1242, 0.4939, 0.7487]], "relaxed_in": "r²SCAN+rVV10", "starting_structure": "a measured one from the Crystallography Open Database"}, "values": {"refractive_index_at_long_wavelengths": 1.59, "electronic_permittivity": 2.53, "refractive_index_at_589_nm": 1.6, "refractive_index_at_589_nm_by_polarisation": {"along c": 1.58, "along b": 1.61, "along a": 1.63}, "birefringence_at_long_wavelengths": 0.047, "birefringence_at_589_nm": 0.049, "abbe_number": 66, "onset_of_direct_absorption_at_1_per_μm_eV": 5.52, "onset_above_band_gap_eV": 0.09, "onset_of_direct_absorption_at_10_per_μm_eV": 6.91, "direct_absorption_at_589_nm_per_μm": 0, "efficiency_of_an_ideal_solar_cell_0.5_μm_thick_by_direct_absorption_percent": 0.0}, "ground_state": {"method": "r²SCAN+rVV10", "program": "dft", "energy_above_hull_meV_per_atom": 89, "magnetic_order": "none"}, "notes_on_the_results": {"notes": ["Every transition is moved up by 1.32 eV, which makes the least direct gap 5.47 eV, as in HSE06. The band gap in HSE06 is 5.43 eV, and without phonons nothing is absorbed between the two.", "The transition across r²SCAN+rVV10's least direct gap, at the zone-boundary point k = (0.5, 0, 0), is forbidden or nearly so: its Kane energy 2|p|²/m is under 0.01 eV. No transition at that point up to 3.0 eV higher has a mean Kane energy of 1 eV.", "Some polarisation reaches 1 per μm at 5.49 eV, and at 5.88 eV all of them do, a spread of 0.39 eV. The first polarisation lies along b and the last at 6° from a, 90° apart. In between, the strongest absorption falls back to 0.67 per μm, at 5.73 eV.", "Up to 12 eV, the mean ε₂, smoothed by 0.1 eV, has 5 peaks, of which the lowest in energy and the most prominent are 0.16 at 5.9 eV, 0.58 at 7.0 eV, 1.5 at 8.6 eV and 1.8 at 9.6 eV.", "The remaining notes are on the crystal's structure and ground state.", "Its volume ends 7% smaller than in the measured structure from which it began. The calculation leaves out thermal and zero-point expansion."]}, "run_times": {"this_property": ["HSE06 single point with band energies (60 atoms, 12 k-points, bands at 7 k-points): 55 s on 16 vCPUs (Intel Xeon).", "r²SCAN+rVV10 single point with independent-particle optics (60 atoms, 45 k-points, 196 bands, k·p interpolation between the k-points): 94 s on 16 vCPUs (Intel Xeon).", "r²SCAN+rVV10 single point with independent-particle optics (60 atoms, 45 k-points, 1 k-point for the optics, 84 empty bands): 36 s on 16 vCPUs (Intel Xeon).", "Together these used 49 vCPU-minutes."]}}